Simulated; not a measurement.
{"formula": "V3Ni6Al", "space_group": "P2_1/m", "property": "Bader charges", "method": {"name": "r²SCAN, with Bader's analysis of the density", "program": "our DFT code", "known_error": "In our tests on over 100 crystals, our DFT code's and VASP's mean charges of an element differed by 0.01 e in the median, and by about 0.3 e at most, in perchlorates, where our DFT code's match a calculation with all the electrons."}, "notes": ["Sites are numbered by element in the order of the structure's list, and are given only where an element's atoms differ by 0.05 e or more.", "A Bader charge is not an oxidation state: in a salt it's usually smaller, and in an alloy it also counts how the atoms share the space.", "Our own script averages the atoms' charges, and gives any maximum of the density on a bond between two like atoms of a non-metal or metalloid to those atoms.", "Electrons between the atoms, as in an electride, count as an atom's unless the density has a maximum there."], "caution": "The crystal's structure or ground state is in some doubt; see the notes after the results.", "structure": {"cell": {"a": 7.975, "b": 3.574, "c": 7.988, "beta": 89.97}, "sites": [["V", "2e", 0.0528, 0.25, 0.4012], ["V", "2e", 0.2526, 0.25, -0.0003], ["V", "2e", 0.8473, 0.25, 0.789], ["Ni", "2e", 0.1475, 0.25, 0.7065], ["Ni", "2e", 0.3601, 0.25, 0.3038], ["Ni", "2e", 0.5512, 0.25, 0.9018], ["Ni", "2e", 0.6558, 0.25, 0.1879], ["Ni", "2e", 0.7408, 0.25, 0.4906], ["Ni", "2e", 0.9522, 0.25, 0.0972], ["Al", "2e", 0.4426, 0.25, 0.6168]], "relaxed_in": "r²SCAN", "starting_structure": "a calculated one from the Alexandria database"}, "values": {"mean_charges_e": {"V": 0.88, "Ni": -0.75, "Al": 1.89}, "charges_of_unlike_sites_e": {"V1": 0.81, "V2": 1.01, "V3": 0.82, "Ni1": -0.72, "Ni2": -0.97, "Ni3": -0.63, "Ni4": -0.54, "Ni5": -0.99, "Ni6": -0.68}, "mean_basin_volumes_Å3": {"V": 9.9, "Ni": 13.1, "Al": 5.7}}, "ground_state": {"method": "r²SCAN", "program": "our DFT code", "energy_above_hull_meV_per_atom": 39, "magnetic_order": "antiferromagnetic"}, "notes_on_the_results": {"notes": ["The remaining notes are on the crystal's structure and ground state.", "DFT often gives a metal weak moments that the real one lacks, so this one's may not be real."]}, "run_times": {"this_property": ["Our DFT code, r²SCAN single point with Bader charges (40 atoms, 220 k-points, spin-polarised): 13 min on 16 vCPUs (Intel Xeon)."]}}